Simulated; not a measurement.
{"formula": "Cu2InGaTe2Se2", "space_group": "C2", "property": "infrared spectrum", "method": {"name": "r²SCAN+rVV10, from the harmonic vibrations at Γ and the Born charges, with the response to a field in r²SCAN", "program": "dft", "known_error": "In our tests of r²SCAN on 200 measured infrared and Raman lines of 41 crystals, half of the frequencies were within 1.6% and nine in ten within 7%, soft ones worst, but no intensity was compared with a measurement."}, "notes": ["By symmetry, the optical modes are 9A + 12B, seen in both Raman and infrared spectra.", "Only a few kinds of bond are examined in naming a mode's motion, so it may also stretch others.", "The lines are at their harmonic, transverse frequencies. Stability away from Γ wasn't calculated. Intensities are areas, averaged over directions and for a mole of the formula as it's written. A relative one has the largest as 100. Brackets give the direction of the field that is absorbed. Only the main shares of the kinetic energy are given.", "The values leave out spin–orbit coupling.", "The remaining notes are on the crystal's structure and ground state.", "r²SCAN+rVV10 puts Cu's and Ag's filled d levels too high, so such a compound's gap is typically 0.6 to 1.1 eV too narrow, and can close.", "With spin–orbit coupling a gap in r²SCAN+rVV10 is usually too narrow, so it needn't be nearer the real one than the gap without."], "caution": "Some of these results are doubtful; see the notes after them.", "structure": {"cell": {"a": 8.336, "b": 11.744, "c": 5.893, "beta": 134.89}, "sites": [["Cu", "2a", 0, 0, 0], ["Cu", "2b", 0, 0.2748, 0.5], ["In", "2a", 0, 0.5055, 0], ["Ga", "2b", 0, 0.769, 0.5], ["Te", "4c", 0.2236, 0.1433, 0.9858], ["Se", "4c", 0.2354, 0.8826, 0.4725]], "relaxed_in": "r²SCAN+rVV10", "starting_structure": "a calculated one from the Materials Project"}, "values": {"infrared_active_lines": 21, "strongest_line_cm-1": 214, "its_intensity_km_per_mol": 160, "total_intensity_km_per_mol": 1049, "highest_polar_longitudinal_frequency_cm-1": 227, "lines": [{"frequency_cm-1": 54, "symmetry": "B (⊥ b)", "relative_intensity": 0, "raman_active": true, "kinetic_energy": "Cu 39%, Se 24%, Te 17%"}, {"frequency_cm-1": 55, "symmetry": "B (⊥ b)", "relative_intensity": 0, "raman_active": true, "kinetic_energy": "Cu 33%, Te 30%, In 20%"}, {"frequency_cm-1": 69, "symmetry": "A (∥ b)", "relative_intensity": 5, "raman_active": true, "kinetic_energy": "Cu 29%, Te 28%, In 28%"}, {"frequency_cm-1": 72, "symmetry": "B (⊥ b)", "relative_intensity": 0, "raman_active": true, "kinetic_energy": "Te 49%, Cu 19%, In 16%"}, {"frequency_cm-1": 77, "symmetry": "B (⊥ b)", "relative_intensity": 1, "raman_active": true, "kinetic_energy": "Se 34%, Cu 27%, Ga 19%"}, {"frequency_cm-1": 80, "symmetry": "A (∥ b)", "relative_intensity": 0, "raman_active": true, "kinetic_energy": "Cu 34%, Te 32%, Ga 17%"}, {"frequency_cm-1": 140, "symmetry": "B (⊥ b)", "relative_intensity": 9, "raman_active": true, "kinetic_energy": "Cu 72%", "motion": "stretches Cu–Se"}, {"frequency_cm-1": 144, "symmetry": "B (⊥ b)", "relative_intensity": 1, "raman_active": true, "kinetic_energy": "Cu 80%"}, {"frequency_cm-1": 151, "symmetry": "A (∥ b)", "relative_intensity": 0, "raman_active": true, "kinetic_energy": "Te 50%, Cu 26%, Se 22%"}, {"frequency_cm-1": 155, "symmetry": "A (∥ b)", "relative_intensity": 0, "raman_active": true, "kinetic_energy": "Te 57%, Se 36%"}, {"frequency_cm-1": 159, "symmetry": "A (∥ b)", "relative_intensity": 11, "raman_active": true, "kinetic_energy": "Cu 34%, Se 29%, Te 16%"}, {"frequency_cm-1": 164, "symmetry": "A (∥ b)", "relative_intensity": 20, "raman_active": true, "kinetic_energy": "Te 48%, Se 28%, Cu 16%"}, {"frequency_cm-1": 170, "symmetry": "B (⊥ b)", "relative_intensity": 23, "raman_active": true, "kinetic_energy": "Cu 53%, Te 44%"}, {"frequency_cm-1": 181, "symmetry": "A (∥ b)", "relative_intensity": 59, "raman_active": true, "kinetic_energy": "Se 57%, Cu 29%", "motion": "stretches Cu–Se"}, {"frequency_cm-1": 181, "symmetry": "B (⊥ b)", "relative_intensity": 84, "raman_active": true, "kinetic_energy": "In 33%, Te 31%, Se 20%"}, {"frequency_cm-1": 185, "symmetry": "B (⊥ b)", "relative_intensity": 17, "raman_active": true, "kinetic_energy": "Se 39%, Cu 25%, Te 18%", "motion": "stretches Cu–Se"}, {"frequency_cm-1": 199, "symmetry": "B (⊥ b)", "relative_intensity": 94, "raman_active": true, "kinetic_energy": "Se 63%, In 34%"}, {"frequency_cm-1": 204, "symmetry": "A (∥ b)", "relative_intensity": 58, "raman_active": true, "kinetic_energy": "Se 57%, In 18%"}, {"frequency_cm-1": 214, "symmetry": "B (⊥ b)", "relative_intensity": 100, "raman_active": true, "kinetic_energy": "Ga 65%, Te 20%"}, {"frequency_cm-1": 215, "symmetry": "A (∥ b)", "relative_intensity": 72, "raman_active": true, "kinetic_energy": "Ga 51%, Se 32%", "motion": "stretches Ga–Se"}, {"frequency_cm-1": 216, "symmetry": "B (⊥ b)", "relative_intensity": 99, "raman_active": true, "kinetic_energy": "Ga 56%, Se 34%", "motion": "stretches Ga–Se"}]}, "ground_state": {"method": "r²SCAN+rVV10", "program": "dft", "energy_above_hull_meV_per_atom": 34, "magnetic_order": "none"}, "notes_on_the_results": {"notes": ["The second strongest line, at 216 cm⁻¹, is 99% as strong as the strongest, so a small error could make them change places.", "The Born charges, as means over directions and each element's atoms, are 0.90 for Cu, 2.85 for In, 2.62 for Ga, −1.57 for Te and −2.06 for Se. A line's dipole needn't follow from the mean Born charges, since their principal values run from −2.40 to −1.08 for Te and from −2.89 to −1.44 for Se."]}, "run_times": {"this_property": ["r²SCAN+rVV10 finite-difference Γ-point phonons with their ground state (8 atoms, 200 k-points): 3.0 min on 16 vCPUs (AMD EPYC).", "r²SCAN DFPT permittivity and Born charges with their ground state (8 atoms, 200 k-points, further k-points of its own for the field's response): 14 s on one H100 GPU.", "Together these used 49 vCPU-minutes and 14 s of an H100."]}}